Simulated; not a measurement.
{"formula": "NaTl2F3", "space_group": "Immm", "property": "one free layer's structure and bands, and the energy to peel it off the crystal", "method": {"name": "r²SCAN+rVV10, with HSE06 for the gap that is marked so", "program": "dft", "known_error": "In our tests its exfoliation energies lay within the wide scatter of measurements for three crystals and 35% under the one measurement for a fourth, the gaps of 11 monolayers were on average a fifth narrower than tunnelling spectra give on a substrate (which itself narrows them), and the ionisation energies of three dichalcogenides were within 0.15 eV of the usual values on a substrate, so that with the narrow gaps their affinities came out 0.4 to 0.6 eV too large, while wide-gap BN's ionisation energy was 1.5 eV too small. Those tests were all without HSE06."}, "notes": ["Energies are for each Å² that the layer has in the crystal.", "The layer's other figures leave out spin–orbit coupling.", "The layer was relaxed with about 14 Å of vacuum between its images, keeping its symmetry, and wasn't tested for distortions or unstable vibrations. Its cell is converged to about 0.3% by its stress, with any steps made between relaxations in fixed cells.", "The space group and the ground state are the bulk crystal's, as are the sizes of the errors in the later notes, though their warnings about the method hold for the layer too.", "The remaining notes are on the crystal's structure and ground state.", "Without spin–orbit coupling, the gap in r²SCAN+rVV10 of a halide of Tl or Pb is typically about 10% too narrow.", "With spin–orbit coupling a gap in r²SCAN+rVV10 is usually too narrow, so it needn't be nearer the real one than the gap without."], "caution": "Some of these results are doubtful; see the notes after them.", "values": {"exfoliation_energy_meV_per_Å2": 25.9, "exfoliation_energy_meV_per_atom": 75, "layer_band_gap_eV": 2.01, "layer_gap_is_direct": true, "layer_valence_top_at": "S", "layer_conduction_bottom_at": "S", "layer_band_gap_hse06_eV": 2.41, "layer_band_gap_with_spin_orbit_eV": 1.83, "layer_ionisation_energy_eV": 5.08, "layer_electron_affinity_eV": 3.07, "layer_magnetic_order": "none", "layer_thickness_between_outermost_nuclei_Å": 4.13, "layer_strain_when_freed_percent": {"least": -4.4, "greatest": -1.1}, "layer_spacing_in_the_crystal_Å": 6.13, "shortest_contact_between_layers_Å": 3.17}, "structure": {"free_layer": {"layer_group_in_its_standard_setting": "pmmm", "cell": {"a": 3.413, "b": 4.785, "gamma": 90.0}, "columns": ["element", "x", "y", "height_Å"], "atoms": [["Na", 0.0, 0.0, 0.0], ["Tl", 0.5, 0.5, -2.065], ["Tl", 0.5, 0.5, 2.065], ["F", 0.5, 0.0, -1.427], ["F", 0.0, 0.5, 0.0], ["F", 0.5, 0.0, 1.427]], "relaxed_in": "r²SCAN+rVV10"}, "bulk_crystal": {"cell": {"a": 3.451, "b": 5.008, "c": 12.252}, "sites": [["Na", "2a", 0, 0, 0], ["Tl", "4i", 0, 0, 0.3356], ["F", "2d", 0.5, 0, 0.5], ["F", "4j", 0.5, 0, 0.119]], "relaxed_in": "r²SCAN+rVV10", "starting_structure": "a calculated one from the Alexandria database"}}, "ground_state": {"method": "r²SCAN+rVV10", "program": "dft", "energy_above_hull_meV_per_atom": 62, "magnetic_order": "none"}, "notes_on_the_results": {"notes": ["Where the edges lie is less sure than the gap, since other valleys may come close.", "In HSE06, by the DFT code, at the same positions and without spin–orbit coupling, the layer's gap is 2.41 eV, direct or nearly so. The crystal's gap in HSE06 is 2.53 eV.", "In the DFT code's r²SCAN+rVV10, the layer's gap is 1.83 eV with spin–orbit coupling and 2.01 eV without.", "The shortest contact between the crystal's layers is Tl–F, which may be partly a chemical bond, unlike those in the van der Waals crystals of our tests."]}, "run_times": {"this_property": ["r²SCAN+rVV10 single point, 6 runs (6 atoms): from 8 s to 11 s (both of those: 175 k-points) on 4 vCPUs (Intel Xeon), summing to 57 s.", "r²SCAN+rVV10 relaxation in a fixed cell, 6 runs (6 atoms, 35 k-points, cell with vacuum): from 13 s (3 steps) to 18 s (4 steps) on 4 vCPUs (Intel Xeon), summing to 95 s.", "r²SCAN+rVV10 single point with band energies, 4 runs (6 atoms): from 12 s (30 k-points, bands at 12 k-points) to 19 s (35 k-points, bands at 64 k-points, cell with vacuum) on 4 vCPUs (Intel Xeon), summing to 59 s.", "HSE06 single point with band energies, 2 runs (6 atoms): 8 s (30 k-points, bands at 1 k-point) and 14 s (135 k-points, bands at 3 k-points) on 16 vCPUs (Intel Xeon).", "r²SCAN+rVV10+SOC single point with band energies, 2 runs (6 atoms, 20 k-points, cell with vacuum): 5 s (bands at 12 k-points) and 10 s (with a search for the band edges over many further k-points) on 16 vCPUs (Intel Xeon).", "Together these used 24 vCPU-minutes."]}}